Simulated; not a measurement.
{"subject": "A step of wet etching: the Si–O bond of Si(OH)₃–OSi(OH)₃, attacked in water by HF₂⁻, with 3 further water molecules", "context": "The cluster is a free molecule that stands for one site of SiO₂, with no lattice to hold it. The etchant is met in buffered and dilute HF. Clusters and etchants are crossed systematically, so this needn't be a workable etch, and one step's rate isn't a film's etch rate.", "cluster_smiles": "O[Si](O)(O)[O:2][Si:1](O)(O)O", "etchant_smiles": "[F-:3].F", "numbered_atoms": "1 is the centre, 2 leaves it, and 3 or an atom like it attacks. Protons on N, O, S and halogens are free to move, so the names are of the starting forms.", "total_charge": -1, "method": {"search": "A learned potential (OrbMol-v2), with a correction for the solvent that we fitted to DFT, searched at random for the complexes, intermediates and saddles, with protons passing directly or by way of the other molecules. It kept only paths on which the named etchant breaks the named bond, though a water may bind the centre too, and which leave the cluster's other bonds whole. So an attack by another of the molecules, on another bond or on a capping group may be faster. Most of that search ran on a quicker network that we taught to copy the potential, which then refined the lowest. All structures are closed shells, so no path by way of radicals, or of the solid's own electrons and holes, was searched.", "structures_and_vibrations": "B3LYP-D4 in PySCF, in a C-PCM continuum of water with SMD's radii (but at least 2 Å for metals), then converged the lowest candidates, followed each saddle downhill to both its ends by relaxations in short steps, and gave the vibrations, by differences of its forces. Its basis is def2-SVP on H to F, and def2-TZVP on heavier atoms without the main groups' f functions, with diffuse functions on N, chalcogens and halogens. Every structure, vibration and energy here is from DFT or beyond. ", "energies": "Final energies are single points by PySCF, in the def2-TZVPD basis with density fitting, in SMD's continuum of water at 25 °C, with SMD18's radii for Br and I and at least 2 Å for each metal. Elements past Kr have def2's scalar-relativistic core potentials, and there is no other relativity, no spin–orbit coupling and no counterpoise correction. The second continuum is C-PCM, with 1.2 times the van der Waals radii (1.32 Å for H, and at least 2.4 Å for metals) and no surface tensions. The values in a vacuum are on the same structures. There most ions with two or more negative charges don't bind their last electrons, which only the basis holds in. CCSD(T) is a composite estimate of its basis limit in a vacuum, with ωB97M-V's solvation energy added: Hartree–Fock in quadruple zeta, MP2's correlation extrapolated from triple and quadruple zeta (both by PySCF), and Psi4's DLPNO-CCSD(T) less its local MP2 in triple zeta, with its normal cut-offs, but for a tight one on pairs and looser ones on triples. The bases are jun-cc-pV(n+d)Z for H, B to F and Al to Cl, cc-pwCVnZ for the d block, and aug-cc-pwCVnZ less its highest diffuse shell for the heavier p block, with core potentials from Cu on. The d block's outer cores and the heavier p block's d shells are correlated, and other cores are frozen. On 14 small reactions of ours, the local approximation was 0.014 eV (0.6% of their mean size) from canonical CCSD(T) on average, and at most 0.04 eV (3%), and bound every complex a little too weakly.", "charges_and_bond_orders": "Charges, Wiberg's bond orders (both in intrinsic atomic orbitals) and frontier levels are ωB97M-V's in SMD. Atoms are numbered by their lines in that point's own structure, and angles are in degrees.", "free_energies": "A free energy adds to each method's energy the zero-point and thermal terms of a rigid rotor and harmonic oscillator, with Grimme's free-rotor entropy for soft modes, at 1 mol/L. Each state is the lowest arrangement that was found for it, with no symmetry number or entropy of conformers, so values are for one bond. Changes of conformer and of hydrogen bonds, the moves of protons away from an intermediate's centre or within the reactants' and products' complexes, and a metal's uptake of water are all taken to be fast.", "barriers_and_rates": "The barrier is the largest rise in free energy along the path, from the separate reactants, their complex, or any intermediate that is reached before that rise's top. B3LYP-D4, with estimated thermal terms, judges which minima off the path are so reached. But where such a minimum seemed deep enough to raise the barrier, and its way in lay within about 30 kJ/mol of that top, ωB97M-V at 25 °C settles it for all methods. Every method's barrier is along the path that is lowest by ωB97M-V, which needn't be its own lowest. Rates are Eyring's, with no tunnelling or recrossing. The continuum is that of pure water at 25 °C at every temperature, which is a rough stand-in for a hot or concentrated bath, and its own entropy is counted in the energy. Bringing molecules together costs a gas's entropy here, so a barrier from the separate reactants probably grows too fast with temperature, by roughly 15 kJ/mol in 100 K, and these rates give no reliable activation energy."}, "known_errors": "These calculations missed their check against measurements, in every method. On 31 measured rates of molecules in water, ωB97M-V's barriers are 13 kJ/mol (17%) off on average, which is over a hundredfold in rate. It orders 49 of 53 clearly different pairs of molecules' rates rightly, but its differences are about as far off as the measured ones are large. Against 19 etch rates of Si, Ge and their compounds, each taken as one site's barrier, it's 27 kJ/mol (30%) off, and orders only 16 of 21 clear pairs rightly, so it doesn't predict selectivities. Its 22 activation energies are 30 kJ/mol (51%) too low on average. No molecule tested an oxidation, fluoride's attack on Si, or any bond of Si or Ge but Si–O, and nothing tested HfO₂, ZrO₂, a low-k film or any III–V compound but AlN. For Si–O bonds, ωB97M-V's barriers are 13 kJ/mol (19%) too high on average for four methylsiloxanes with H₃O⁺ and OH⁻, but 30 (30%) too low against six etch rates of silica. In our own tests, three new searches in place of the one, with an earlier and less thorough way of following them up, moved 102 barriers by 4 kJ/mol (6%) on average, 13 of them by over 10, and by at most 26. Converging and vibrating the structures again in a triple-zeta basis on every atom moved 21 smaller cases' barriers by 1.2 kJ/mol (1.4%) on average, and by at most 4. The forces leave out the grid's response. Adding it, on a finer grid, moved 34 structures' free energies by 0.3 kJ/mol on average (0.4% of a typical barrier), and by at most 3.", "separate_reactants": {"about": "The zero of every level is the cluster alone at 1 mol/L, and the etchant together with its waters at 1 mol/L, each in the continuum. The etchant's waters are arranged as in a further search, for forms with fewer hydrogen bonds, whose softer vibrations lower the free energy. ", "cluster": {"centre": "Si6", "centre's_charge": 1.98, "centre's_neighbours": [{"atoms": "Si6–O5", "group": "O(Si), which leaves", "length_ang": 1.624, "bond_order": 0.7, "charge": -1.03, "hydrogen_bonds_accepted": 0}, {"atoms": "Si6–O7", "group": "OH", "length_ang": 1.631, "bond_order": 0.75, "charge": -0.92, "hydrogen_bonds_accepted": 0, "angle_from_the_leaving_atom": 113}, {"atoms": "Si6–O8", "group": "OH", "length_ang": 1.633, "bond_order": 0.75, "charge": -0.92, "hydrogen_bonds_accepted": 0, "angle_from_the_leaving_atom": 106}, {"atoms": "Si6–O9", "group": "OH", "length_ang": 1.634, "bond_order": 0.76, "charge": -0.92, "hydrogen_bonds_accepted": 0, "angle_from_the_leaving_atom": 110}], "highest_filled_eV": -11.518, "lowest_empty_eV": 0.468}, "etchant_with_its_waters": {"molecules": "HF₂⁻ + 3 H₂O", "highest_filled_eV": -11.33, "imaginary_modes_counted_as_real_per_cm": ["52i"]}}, "mechanism": "associative: the centre takes a new group, and the bond breaks afterwards", "lowest_path_found": [{"point": "the reactants' complex", "molecules": "Si₂H₆O₇ + HF₂⁻ + 3 H₂O", "free_energy_at_25_C_kJ_per_mol": {"ωB97M-V": 1.6, "PBE0-D3(BJ)": -7.3, "r²SCAN-D4": -12.8, "LC-ωPBE-D3(BJ)": 5.7, "CCSD(T)": 8.9, "ωB97M-V in C-PCM": -5.5}, "energy_without_thermal_terms_by_ωB97M-V_kJ_per_mol": -85.5, "centre": "Si6", "centre's_charge": 1.95, "centre's_neighbours": [{"atoms": "Si6–O5", "group": "O(Si), which leaves", "length_ang": 1.628, "bond_order": 0.7, "charge": -1.03, "hydrogen_bonds_accepted": 0}, {"atoms": "Si6–O7", "group": "OH", "length_ang": 1.641, "bond_order": 0.74, "charge": -0.92, "hydrogen_bonds_accepted": 0, "angle_from_the_leaving_atom": 110}, {"atoms": "Si6–O8", "group": "OH", "length_ang": 1.628, "bond_order": 0.77, "charge": -0.95, "hydrogen_bonds_accepted": 0, "angle_from_the_leaving_atom": 110}, {"atoms": "Si6–O9", "group": "OH", "length_ang": 1.628, "bond_order": 0.77, "charge": -0.94, "hydrogen_bonds_accepted": 0, "angle_from_the_leaving_atom": 112}]}, {"point": "saddle 1", "what": "Between the two ends of its descents, Si6–F10 forms and H21 moves from O14 to F11.", "unstable_mode_per_cm": "196i", "that_mode_mostly_changes": ["Si6–F10"], "free_energy_at_25_C_kJ_per_mol": {"ωB97M-V": 48.5, "PBE0-D3(BJ)": 44.0, "r²SCAN-D4": 32.7, "LC-ωPBE-D3(BJ)": 54.6, "CCSD(T)": 60.5, "ωB97M-V in C-PCM": 43.9}, "energy_without_thermal_terms_by_ωB97M-V_kJ_per_mol": -43.2, "centre": "Si6", "centre's_charge": 1.92, "centre's_neighbours": [{"atoms": "Si6–O5", "group": "O(Si), which leaves", "length_ang": 1.628, "bond_order": 0.7, "charge": -1.02, "hydrogen_bonds_accepted": 0}, {"atoms": "Si6–O7", "group": "OH", "length_ang": 1.665, "bond_order": 0.7, "charge": -0.89, "hydrogen_bonds_accepted": 1, "angle_from_the_leaving_atom": 118}, {"atoms": "Si6–O8", "group": "OH", "length_ang": 1.688, "bond_order": 0.64, "charge": -0.89, "hydrogen_bonds_accepted": 1, "angle_from_the_leaving_atom": 99}, {"atoms": "Si6–O9", "group": "OH", "length_ang": 1.649, "bond_order": 0.75, "charge": -0.92, "hydrogen_bonds_accepted": 0, "angle_from_the_leaving_atom": 117}, {"atoms": "Si6–F10", "group": "F", "length_ang": 2.202, "bond_order": 0.22, "charge": -0.68, "hydrogen_bonds_accepted": 1, "angle_from_the_leaving_atom": 84}], "other_changing_bonds": [{"atoms": "F11–H21", "length_ang": 1.199, "bond_order": 0.36}, {"atoms": "O14–H21", "length_ang": 1.152, "bond_order": 0.48}]}, {"point": "intermediate 1", "what": "an adduct", "molecules": "Si₂H₆O₇F⁻ + HF + 3 H₂O", "free_energy_at_25_C_kJ_per_mol": {"ωB97M-V": 30.0, "PBE0-D3(BJ)": 26.5, "r²SCAN-D4": 15.5, "LC-ωPBE-D3(BJ)": 35.6, "CCSD(T)": 37.8, "ωB97M-V in C-PCM": 23.8}, "energy_without_thermal_terms_by_ωB97M-V_kJ_per_mol": -68.8, "centre": "Si6", "centre's_charge": 1.91, "centre's_neighbours": [{"atoms": "Si6–O5", "group": "O(Si), which leaves", "length_ang": 1.719, "bond_order": 0.56, "charge": -1.04, "hydrogen_bonds_accepted": 0}, {"atoms": "Si6–O7", "group": "OH", "length_ang": 1.679, "bond_order": 0.71, "charge": -0.92, "hydrogen_bonds_accepted": 0, "angle_from_the_leaving_atom": 94}, {"atoms": "Si6–O8", "group": "OH", "length_ang": 1.698, "bond_order": 0.65, "charge": -0.88, "hydrogen_bonds_accepted": 1, "angle_from_the_leaving_atom": 90}, {"atoms": "Si6–O9", "group": "OH", "length_ang": 1.705, "bond_order": 0.63, "charge": -0.86, "hydrogen_bonds_accepted": 2, "angle_from_the_leaving_atom": 92}, {"atoms": "Si6–F10", "group": "F", "length_ang": 1.742, "bond_order": 0.47, "charge": -0.67, "hydrogen_bonds_accepted": 0, "angle_from_the_leaving_atom": 178}]}, {"point": "saddle 2", "what": "Between the two ends of its descents, H20 moves from F11 to O5.", "unstable_mode_per_cm": "103i", "that_mode_mostly_changes": ["F11–H20", "O5–H20"], "free_energy_at_25_C_kJ_per_mol": {"ωB97M-V": 37.0, "PBE0-D3(BJ)": 36.5, "r²SCAN-D4": 21.9, "LC-ωPBE-D3(BJ)": 47.0, "CCSD(T)": 45.4, "ωB97M-V in C-PCM": 29.7}, "energy_without_thermal_terms_by_ωB97M-V_kJ_per_mol": -63.2, "centre": "Si6", "centre's_charge": 1.92, "centre's_neighbours": [{"atoms": "Si6–O5", "group": "OH(Si), which leaves", "length_ang": 1.894, "bond_order": 0.4, "charge": -0.91, "hydrogen_bonds_accepted": 0}, {"atoms": "Si6–O7", "group": "OH", "length_ang": 1.658, "bond_order": 0.73, "charge": -0.92, "hydrogen_bonds_accepted": 0, "angle_from_the_leaving_atom": 90}, {"atoms": "Si6–O8", "group": "OH", "length_ang": 1.675, "bond_order": 0.69, "charge": -0.89, "hydrogen_bonds_accepted": 1, "angle_from_the_leaving_atom": 87}, {"atoms": "Si6–O9", "group": "OH", "length_ang": 1.676, "bond_order": 0.68, "charge": -0.89, "hydrogen_bonds_accepted": 1, "angle_from_the_leaving_atom": 87}, {"atoms": "Si6–F10", "group": "F", "length_ang": 1.699, "bond_order": 0.51, "charge": -0.65, "hydrogen_bonds_accepted": 0, "angle_from_the_leaving_atom": 178}], "other_changing_bonds": [{"atoms": "O5–H20", "length_ang": 1.129, "bond_order": 0.49}, {"atoms": "F11–H20", "length_ang": 1.23, "bond_order": 0.33}]}, {"point": "intermediate 2", "what": "an adduct", "molecules": "Si₂H₇O₇F + F⁻ + 3 H₂O", "free_energy_at_25_C_kJ_per_mol": {"ωB97M-V": 36.0, "PBE0-D3(BJ)": 34.6, "r²SCAN-D4": 22.8, "LC-ωPBE-D3(BJ)": 44.5, "CCSD(T)": 42.7, "ωB97M-V in C-PCM": 27.5}, "energy_without_thermal_terms_by_ωB97M-V_kJ_per_mol": -62.8, "centre": "Si6", "centre's_charge": 1.93, "centre's_neighbours": [{"atoms": "Si6–O5", "group": "OH(Si), which leaves", "length_ang": 1.932, "bond_order": 0.36, "charge": -0.88, "hydrogen_bonds_accepted": 0}, {"atoms": "Si6–O7", "group": "OH", "length_ang": 1.652, "bond_order": 0.74, "charge": -0.92, "hydrogen_bonds_accepted": 0, "angle_from_the_leaving_atom": 89}, {"atoms": "Si6–O8", "group": "OH", "length_ang": 1.674, "bond_order": 0.69, "charge": -0.89, "hydrogen_bonds_accepted": 1, "angle_from_the_leaving_atom": 85}, {"atoms": "Si6–O9", "group": "OH", "length_ang": 1.671, "bond_order": 0.69, "charge": -0.88, "hydrogen_bonds_accepted": 1, "angle_from_the_leaving_atom": 86}, {"atoms": "Si6–F10", "group": "F", "length_ang": 1.69, "bond_order": 0.52, "charge": -0.64, "hydrogen_bonds_accepted": 0, "angle_from_the_leaving_atom": 179}]}, {"point": "saddle 3", "what": "Between the two ends of its descents, Si6–O5 breaks.", "unstable_mode_per_cm": "117i", "that_mode_mostly_changes": ["O5–Si6"], "free_energy_at_25_C_kJ_per_mol": {"ωB97M-V": 42.4, "PBE0-D3(BJ)": 42.7, "r²SCAN-D4": 31.3, "LC-ωPBE-D3(BJ)": 53.6, "CCSD(T)": 51.0, "ωB97M-V in C-PCM": 34.2}, "energy_without_thermal_terms_by_ωB97M-V_kJ_per_mol": -51.9, "centre": "Si6", "centre's_charge": 1.96, "centre's_neighbours": [{"atoms": "Si6–O5", "group": "OH(Si), which leaves", "length_ang": 2.283, "bond_order": 0.2, "charge": -0.9, "hydrogen_bonds_accepted": 0}, {"atoms": "Si6–O7", "group": "OH", "length_ang": 1.624, "bond_order": 0.79, "charge": -0.93, "hydrogen_bonds_accepted": 0, "angle_from_the_leaving_atom": 86}, {"atoms": "Si6–O8", "group": "OH", "length_ang": 1.658, "bond_order": 0.7, "charge": -0.89, "hydrogen_bonds_accepted": 1, "angle_from_the_leaving_atom": 80}, {"atoms": "Si6–O9", "group": "OH", "length_ang": 1.645, "bond_order": 0.74, "charge": -0.92, "hydrogen_bonds_accepted": 0, "angle_from_the_leaving_atom": 79}, {"atoms": "Si6–F10", "group": "F", "length_ang": 1.654, "bond_order": 0.56, "charge": -0.62, "hydrogen_bonds_accepted": 0, "angle_from_the_leaving_atom": 177}]}, {"point": "the products' complex", "molecules": "SiH₄O₄ + SiH₃O₃F + F⁻ + 3 H₂O", "free_energy_at_25_C_kJ_per_mol": {"ωB97M-V": 6.4, "PBE0-D3(BJ)": -3.6, "r²SCAN-D4": -11.9, "LC-ωPBE-D3(BJ)": 13.4, "CCSD(T)": 11.4, "ωB97M-V in C-PCM": 0.0}, "energy_without_thermal_terms_by_ωB97M-V_kJ_per_mol": -84.8, "centre": "Si6", "centre's_charge": 1.99, "centre's_neighbours": [{"atoms": "Si6–O5", "group": "OH(Si), which leaves", "length_ang": 4.747, "bond_order": 0, "charge": -0.96, "hydrogen_bonds_accepted": 0}, {"atoms": "Si6–O7", "group": "OH", "length_ang": 1.609, "bond_order": 0.81, "charge": -0.96, "hydrogen_bonds_accepted": 0}, {"atoms": "Si6–O8", "group": "OH", "length_ang": 1.634, "bond_order": 0.74, "charge": -0.92, "hydrogen_bonds_accepted": 1}, {"atoms": "Si6–O9", "group": "OH", "length_ang": 1.621, "bond_order": 0.78, "charge": -0.94, "hydrogen_bonds_accepted": 0}, {"atoms": "Si6–F10", "group": "F", "length_ang": 1.613, "bond_order": 0.61, "charge": -0.6, "hydrogen_bonds_accepted": 0}]}], "barrier": {"at_25_C_kJ_per_mol": {"ωB97M-V": 48.5, "PBE0-D3(BJ)": 51.3, "r²SCAN-D4": 45.5, "LC-ωPBE-D3(BJ)": 54.6, "CCSD(T)": 60.5, "ωB97M-V in C-PCM": 49.4}, "range_over_the_methods_kJ_per_mol": 15.0, "that_range_as_percent_of_ωB97M-V's_barrier": 31, "by_ωB97M-V_it_runs": "from the separate reactants to saddle 1", "its_parts_by_ωB97M-V_kJ_per_mol": {"energy_in_a_vacuum": -89.4, "the_continuum": 46.2, "zero_point_energy": 19.2, "thermal_enthalpy": -13.0, "minus_T_times_entropy": 85.5}, "the_same_rise_by_the_structures'_B3LYP-D4_kJ_per_mol": 39.5}, "rates": [{"celsius": 25, "barrier_by_ωB97M-V_kJ_per_mol": 48.5, "log10_of_the_rate_per_second_with_1_mol_per_L_of_etchant": {"ωB97M-V": 4.3, "PBE0-D3(BJ)": 3.8, "r²SCAN-D4": 4.8, "LC-ωPBE-D3(BJ)": 3.2, "CCSD(T)": 2.2, "ωB97M-V in C-PCM": 4.1}, "log10_of_the_dilute_rate_constant_from_the_separate_reactants_by_ωB97M-V_L_per_mol_s": 4.3}, {"celsius": 80, "barrier_by_ωB97M-V_kJ_per_mol": 63.2, "log10_of_the_rate_per_second_with_1_mol_per_L_of_etchant": {"ωB97M-V": 3.5, "PBE0-D3(BJ)": 4.2, "r²SCAN-D4": 5.9, "LC-ωPBE-D3(BJ)": 2.6, "CCSD(T)": 1.7, "ωB97M-V in C-PCM": 4.2}}], "another_path": {"mechanism": "associative: the centre takes a new group, and the bond breaks afterwards", "points": ["the reactants' complex", "saddle 1", "intermediate 1", {"point": "saddle 4", "what": "Between the two ends of its descents, Si6–O5 breaks and H21 moves from F11 to O5.", "unstable_mode_per_cm": "76i", "that_mode_mostly_changes": ["O5–Si6"], "free_energy_at_25_C_kJ_per_mol": {"ωB97M-V": 40.2, "PBE0-D3(BJ)": 42.4, "r²SCAN-D4": 29.1, "LC-ωPBE-D3(BJ)": 51.4, "CCSD(T)": 50.1, "ωB97M-V in C-PCM": 33.2}, "energy_without_thermal_terms_by_ωB97M-V_kJ_per_mol": -57.4, "centre": "Si6", "centre's_charge": 1.94, "centre's_neighbours": [{"atoms": "Si6–O5", "group": "OH(Si), which leaves", "length_ang": 2.129, "bond_order": 0.26, "charge": -0.9, "hydrogen_bonds_accepted": 0}, {"atoms": "Si6–O7", "group": "OH", "length_ang": 1.653, "bond_order": 0.73, "charge": -0.92, "hydrogen_bonds_accepted": 0, "angle_from_the_leaving_atom": 85}, {"atoms": "Si6–O8", "group": "OH", "length_ang": 1.664, "bond_order": 0.68, "charge": -0.9, "hydrogen_bonds_accepted": 0, "angle_from_the_leaving_atom": 80}, {"atoms": "Si6–O9", "group": "OH", "length_ang": 1.631, "bond_order": 0.78, "charge": -0.94, "hydrogen_bonds_accepted": 0, "angle_from_the_leaving_atom": 89}, {"atoms": "Si6–F10", "group": "F", "length_ang": 1.664, "bond_order": 0.54, "charge": -0.63, "hydrogen_bonds_accepted": 0, "angle_from_the_leaving_atom": 175}], "other_changing_bonds": [{"atoms": "O5–H21", "length_ang": 1.059, "bond_order": 0.59}, {"atoms": "F11–H21", "length_ang": 1.367, "bond_order": 0.23}]}, "the products' complex"], "barrier_at_25_C_kJ_per_mol": {"ωB97M-V": 48.5, "PBE0-D3(BJ)": 51.3, "r²SCAN-D4": 45.5, "LC-ωPBE-D3(BJ)": 54.6, "CCSD(T)": 60.5, "ωB97M-V in C-PCM": 49.4}}, "net_reaction": {"about": "That bond's reaction with the neutral reagent, between separate molecules in the continuum with no explicit water, each at 1 mol/L but for water, which is pure. Against eight measured equilibria, ωB97M-V's net reactions are 28 kJ/mol (109%) too favourable for the four in which HF replaces a borate's OH, and 6 (47%) off on average for the rest. Against the NBS tables (Wagman et al., J. Phys. Chem. Ref. Data 11, Suppl. 2, 1982), ωB97M-V in SMD hydrates a lone HF 14 kJ/mol (43%) too weakly, and a water 4 kJ/mol (16%) too strongly, which by itself makes the side with HF too high.", "smiles": "F + O[Si](O)(O)O[Si](O)(O)O >> O[Si](O)(O)F + O[Si](O)(O)O", "free_energy_at_25_C_kJ_per_mol": {"ωB97M-V": -34.1, "PBE0-D3(BJ)": -32.7, "r²SCAN-D4": -37.0, "LC-ωPBE-D3(BJ)": -31.2, "CCSD(T)": -33.4, "ωB97M-V in C-PCM": -30.8}, "energy_without_thermal_terms_by_ωB97M-V_kJ_per_mol": -21.6}, "starts_in_the_search": 9889, "series": ["Si–OSi(OH)₃, with OH or F on the centre, in which what changes is the number of F groups on the centre", "Si(OH)–OSi(OH)₃, with OH or OSi(OH)₃ on the centre, in which what changes is the number of OSi(OH)₃ groups on the centre", "Si(OH)₃ bound to another Si through O, in which what changes is the group that leaves", "Si(OH)₃ bound to a glass's dopant through O, in which what changes is the group that leaves", "Si–OSi(OH)₃, with OH or CH₃ on the centre, in which what changes is the number of CH₃ groups on the centre", "M(OH)₃–OM(OH)₃, in which what changes is the element M", "M(OH)₃–OSi(OH)₃, in which what changes is the element M", "Si(OH)₃–OSi(OH)₃ with each etchant"], "structures_ang": {"the separate cluster": ["O -1.557 0.473 2.389", "Si -0.546 -0.387 1.442", "O -1.241 -1.705 0.764", "O 0.661 -0.760 2.476", "O -0.027 0.503 0.187", "Si 0.542 0.548 -1.333", "O -0.601 0.223 -2.450", "O 1.672 -0.627 -1.416", "O 1.112 2.045 -1.658", "H -2.380 0.815 2.008", "H -1.608 -2.391 1.341", "H 1.400 -1.299 2.157", "H -1.300 0.872 -2.620", "H 2.145 -0.771 -2.250", "H 1.728 2.463 -1.038"], "the reactants' complex": ["O 2.381 1.030 -1.221", "Si 1.593 -0.083 -0.339", "O 1.316 0.537 1.158", "O 2.557 -1.394 -0.324", "O 0.151 -0.463 -1.005", "Si -1.477 -0.463 -1.034", "O -2.010 -0.063 -2.534", "O -2.039 -1.949 -0.680", "O -2.092 0.640 -0.007", "F -0.711 -3.111 1.260", "F 1.396 -3.651 0.500", "O -0.315 -0.901 2.701", "O 0.868 3.231 -1.652", "O -0.417 2.660 0.727", "H 1.880 1.863 -1.433", "H 0.729 0.001 1.767", "H 2.171 -2.249 -0.019", "H 0.317 3.176 -0.836", "H -1.583 -2.434 0.056", "H -1.557 1.431 0.251", "H 0.418 -3.415 0.853", "H -0.499 -1.740 2.211", "H -1.784 -0.649 -3.271", "H -1.165 -0.436 2.726", "H 0.248 3.083 -2.383", "H -0.651 3.283 1.432", "H 0.276 2.065 1.095"], "saddle 1": ["O 2.670 0.035 1.247", "Si 1.351 0.900 0.836", "O 1.930 2.392 0.527", "O 0.255 0.992 2.054", "O 0.632 0.238 -0.465", "Si -0.634 0.035 -1.469", "O -2.008 -0.682 -0.859", "O -1.199 1.625 -1.502", "O -0.286 -0.166 -3.067", "F 0.005 -2.072 -1.444", "F 2.274 -2.473 1.795", "O -1.598 -1.018 1.886", "O 0.218 3.859 -0.956", "O 0.136 -2.868 0.900", "H 2.548 -0.925 1.480", "H 1.345 3.003 0.006", "H -0.434 0.288 2.098", "H -1.984 -1.647 -0.965", "H -2.017 1.779 -1.995", "H 0.037 -1.061 -3.256", "H 1.185 -2.680 1.340", "H -2.325 -1.165 2.510", "H -2.008 -0.823 1.014", "H -0.331 3.084 -1.242", "H 0.633 4.191 -1.766", "H 0.115 -2.558 -0.083", "H -0.508 -2.282 1.376"], "intermediate 1": ["O -0.006 1.609 2.472", "Si -0.199 0.108 1.853", "O -1.124 -0.748 2.920", "O 1.271 -0.629 1.860", "O -0.853 0.156 0.398", "Si -1.430 -0.388 -1.127", "O -2.839 -1.043 -0.490", "O -1.373 1.207 -1.706", "O -0.049 -1.362 -1.352", "F -1.991 -0.901 -2.694", "F 0.817 3.532 0.818", "O 2.276 0.082 -0.797", "O 0.962 -3.006 0.593", "O 0.977 2.395 -1.239", "H 0.295 2.333 1.872", "H -2.061 -0.511 2.993", "H 1.273 -1.552 1.497", "H -2.903 -0.928 0.468", "H -1.650 1.284 -2.630", "H -0.055 -1.821 -2.205", "H 0.896 3.013 -0.147", "H 2.245 -0.027 0.173", "H 1.529 -0.486 -1.096", "H 0.593 -2.511 -0.179", "H 1.780 -3.411 0.268", "H 0.073 2.016 -1.436", "H 1.548 1.588 -1.086"], "saddle 2": ["O -0.108 3.112 -0.488", "Si 0.534 1.724 0.066", "O 2.144 1.741 -0.179", "O 0.153 1.562 1.642", "O -0.110 0.466 -0.828", "Si -1.863 0.101 -1.445", "O -1.257 -1.014 -2.513", "O -1.949 1.725 -1.847", "O -2.213 -0.396 0.117", "F -3.448 -0.179 -1.990", "F 1.207 -1.465 -1.128", "O 3.149 -0.645 0.624", "O -0.328 -2.255 1.074", "O 1.211 -0.709 2.666", "H -0.875 2.925 -1.080", "H 2.646 -0.739 1.461", "H 1.207 -0.952 3.604", "H -0.330 -1.280 -2.403", "H -2.814 2.003 -2.183", "H 0.564 -0.430 -0.957", "H -3.126 -0.700 0.229", "H 2.645 0.941 0.136", "H 2.591 -1.114 -0.035", "H 0.278 -2.208 0.307", "H -1.049 -1.632 0.827", "H 0.617 -1.359 2.201", "H 0.524 0.777 2.123"], "intermediate 2": ["O -0.300 2.973 0.429", "Si 0.633 1.651 0.614", "O 2.151 1.978 0.134", "O 0.637 1.119 2.147", "O -0.019 0.465 -0.376", "Si -1.700 0.329 -1.319", "O -1.111 -0.985 -2.128", "O -1.380 1.889 -1.836", "O -2.401 0.133 0.185", "F -3.173 0.255 -2.143", "F 1.260 -1.532 -0.797", "O 3.557 -0.313 -0.184", "O -1.122 -0.852 2.429", "O 0.521 -2.827 1.411", "H -0.785 2.963 -0.426", "H 2.802 -0.878 -0.478", "H 0.812 -2.418 0.560", "H -0.243 -1.347 -1.863", "H -2.088 2.275 -2.373", "H 0.579 -0.394 -0.513", "H -3.364 0.032 0.160", "H 2.767 1.201 0.036", "H 4.165 -0.286 -0.938", "H -1.659 -0.578 1.651", "H -0.581 -1.610 2.099", "H 0.066 -3.644 1.157", "H -0.028 0.400 2.365"], "saddle 3": ["O -0.492 2.705 1.228", "Si 0.542 1.455 1.033", "O 2.055 2.050 0.906", "O 0.505 0.432 2.308", "O 0.061 0.667 -0.337", "Si -1.911 0.739 -1.485", "O -2.497 -0.211 -0.305", "O -1.727 2.353 -1.153", "O -0.916 0.091 -2.624", "F -3.300 0.850 -2.377", "F 1.710 -1.094 -0.973", "O 3.725 0.038 0.219", "O -1.136 -1.580 1.604", "O 0.669 -3.075 0.313", "H -1.059 2.834 0.433", "H 3.998 -0.515 0.966", "H -0.129 -0.324 2.215", "H -1.928 -0.662 0.365", "H -2.448 2.918 -1.472", "H 0.690 -0.070 -0.663", "H -1.351 -0.131 -3.461", "H 2.763 1.374 0.730", "H 3.013 -0.482 -0.249", "H -0.515 -2.221 1.156", "H -1.705 -2.105 2.186", "H 1.095 -2.348 -0.229", "H 0.288 -3.688 -0.334"], "the products' complex": ["O -1.279 0.425 -1.339", "Si -2.306 0.018 -0.120", "O -3.855 0.230 -0.614", "O -2.143 1.066 1.124", "O -2.095 -1.532 0.322", "Si 1.687 1.109 1.441", "O 1.298 -0.089 2.443", "O 0.400 2.084 1.191", "O 2.413 0.692 0.053", "F 2.806 1.962 2.230", "F -0.055 -2.073 1.733", "O -0.157 2.949 -1.243", "O 1.172 -3.152 -0.274", "O 1.045 -0.868 -1.639", "H -0.455 -0.117 -1.476", "H -4.205 -0.359 -1.298", "H -1.249 1.457 1.260", "H 0.735 -0.883 2.147", "H 0.304 2.523 0.296", "H 1.930 0.131 -0.613", "H -1.299 -1.761 0.896", "H -0.593 2.084 -1.430", "H 0.589 2.998 -1.861", "H 2.083 -3.365 -0.020", "H 0.742 -2.793 0.552", "H 1.372 -0.964 -2.546", "H 1.115 -1.770 -1.212"], "saddle 4": ["O -1.595 -0.125 -1.353", "Si -1.107 1.167 -0.443", "O -2.153 1.318 0.784", "O -1.200 2.587 -1.247", "O 0.428 0.883 0.098", "Si 2.122 0.783 -1.188", "O 2.681 2.053 -0.291", "O 0.930 1.054 -2.318", "O 2.380 -0.748 -0.689", "F 3.401 0.824 -2.251", "F 0.662 0.111 2.385", "O -1.709 -2.372 0.343", "O 0.987 -2.194 1.111", "O -1.884 -0.647 2.581", "H -1.004 -0.344 -2.091", "H -2.163 0.609 1.486", "H -0.555 2.667 -1.969", "H 2.087 2.349 0.413", "H 1.234 1.124 -3.235", "H 1.783 -1.230 -0.061", "H 0.556 0.578 1.104", "H -2.227 -3.134 0.045", "H -1.905 -1.390 1.942", "H 0.069 -2.375 0.814", "H 0.889 -1.427 1.726", "H -1.781 -1.695 -0.364", "H -0.923 -0.425 2.664"]}, "run_times": ["search by a learned potential (OrbMol-v2) plus a model of solvation (27 atoms): 856 s on 32 vCPUs (AMD EPYC).", "convergence of saddles, with the descents to their ends, by B3LYP-D4 in C-PCM water, in PySCF, 4 runs (27 atoms): 601 to 714 s each on 16 vCPUs (AMD EPYC).", "relaxation of the lowest candidates by B3LYP-D4 in C-PCM water, in PySCF, 4 runs (27 atoms): 409 to 469 s each on 16 vCPUs (AMD EPYC).", "vibrations by B3LYP-D4 in C-PCM water, in PySCF, 8 runs (27 atoms): 565 to 1,252 s each on 32 vCPUs (AMD EPYC).", "search by a learned potential (OrbMol-v2) plus a model of solvation, 2 runs (12 to 15 atoms): 152 to 333 s each on 16 vCPUs (AMD EPYC).", "relaxation of the lowest candidates by B3LYP-D4 in C-PCM water, in PySCF (15 atoms): 308 s on 8 vCPUs (Intel Xeon).", "vibrations by B3LYP-D4 in C-PCM water, in PySCF (15 atoms): 172 s on 16 vCPUs (AMD EPYC).", "relaxation of the lowest candidates by B3LYP-D4 in C-PCM water, in PySCF, 4 runs (2 to 12 atoms): 12 to 105 s each on 4 vCPUs (AMD EPYC).", "vibrations by B3LYP-D4 in C-PCM water, in PySCF, 4 runs (2 to 12 atoms): 7 to 189 s each on 4 vCPUs (AMD EPYC).", "search by a learned potential (OrbMol-v2) plus a model of solvation, 3 runs (2 to 9 atoms): 11 to 208 s each on 4 vCPUs (AMD EPYC).", "def2-TZVPD single points in PySCF, in four functionals in SMD water, and in ωB97M-V also in C-PCM and a vacuum, 8 runs (27 atoms): 604 to 963 s each on 8 vCPUs (AMD EPYC, Intel Xeon).", "def2-TZVPD single points in PySCF, in four functionals in SMD water, and in ωB97M-V also in C-PCM and a vacuum, 5 runs (2 to 15 atoms): 11 to 320 s each on 4 vCPUs (AMD EPYC, Intel Xeon)."]}